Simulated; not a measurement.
{"formula": "Ce2CoRu3", "space_group": "R-3m", "property": "Bader charges", "method": {"name": "r²SCAN, with Bader's analysis of the density", "program": "our DFT code", "known_error": "In our tests on over 100 crystals, our DFT code's and VASP's mean charges of an element differed by 0.01 e in the median, and by about 0.3 e at most, in perchlorates, where our DFT code's match a calculation with all the electrons."}, "notes": ["A Bader charge is not an oxidation state: in a salt it's usually smaller, and in an alloy it also counts how the atoms share the space.", "Our own script averages the atoms' charges, and gives any maximum of the density on a bond between two like atoms of a non-metal or metalloid to those atoms.", "Electrons between the atoms, as in an electride, count as an atom's unless the density has a maximum there.", "The remaining notes are on the crystal's structure and ground state.", "r²SCAN leaves the 4f electron of trivalent Ce at the Fermi level, which can make an insulator a metal. A partly filled 4f shell has several states in r²SCAN, and a calculation can end in one that is up to 0.1 eV per atom above the lowest. r²SCAN puts the magnetic metals Cr, Fe and Co too low in energy beside many of their compounds, so one that has been made can seem unstable, most of all where that element is among its competing phases.", "r²SCAN can give a metal moments that are too large, or that the real one lacks, and can choose the wrong order."], "caution": "The crystal's structure or ground state is in some doubt; see the notes after the results.", "values": {"mean_charges_e": {"Ce": 1.2, "Co": -0.14, "Ru": -0.75}, "mean_basin_volumes_Å3": {"Ce": 18.1, "Co": 12.8, "Ru": 18.0}}, "structure": {"cell": {"a": 5.552, "c": 11.602}, "sites": [["Ce", "6c", 0, 0, 0.3681], ["Co", "3a", 0, 0, 0], ["Ru", "9d", 0.5, 0, 0.5]], "relaxed_in": "r²SCAN", "starting_structure": "a calculated one, made by putting other elements into a structure from the Materials Project or the Crystallography Open Database and relaxing it with the learned potential PET-OMat"}, "ground_state": {"method": "r²SCAN", "program": "our DFT code", "energy_above_hull_meV_per_atom": 78, "magnetic_order": "ferromagnetic", "kind_of_order_is_decided_in_this_method": false}, "notes_on_the_results": {"notes": ["The remaining notes are on the crystal's structure and ground state.", "The magnetic order is undecided, since the lowest states are too close to rank with confidence."]}, "run_times": {"this_property": ["Our DFT code, r²SCAN single point with Bader charges (6 atoms, 10×10×10 k-mesh, spin-polarised): 88 s on 4 vCPUs (AMD EPYC)."]}}